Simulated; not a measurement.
{"formula": "Ti3GaC2", "space_group": "P6_3/mmc", "property": "core-level shift in X-ray photoemission", "of": {"line": "Ga 2p", "reference": "gallium, in space group 64"}, "method": {"name": "r²SCAN without spin–orbit coupling, with a core electron lifted to the Fermi level on one atom in a supercell of 108 atoms, and the valence electrons relaxed (ΔSCF). Our own script subtracts the reference crystal's result", "program": "VASP 6.6.1", "known_error": "In our tests on 43 lines of metals it missed the measured shifts by 0.3 eV on average, and Pd's and Pt's in intermetallics were about 0.6 too high."}, "notes": ["A positive shift is a higher binding energy than the reference's. The initial-state part is from the level's depth in the ground state, and the screening part is positive where the hole is screened less well than in the reference. Satellites, vibrations and surfaces are left out.", "The level's depth is from the crystal's own cell, and the screening part from two runs of the supercell with the same settings, with the hole and without. There the hole's atom is a species of its own, and the others may have softer PAW files.", "The reference was calculated at its measured structure."], "structure": {"cell": {"a": 3.078, "c": 18.25}, "sites": [["Ti", "2a", 0, 0, 0], ["Ti", "4f", "1/3", "2/3", 0.1296], ["Ga", "2b", 0, 0, 0.25], ["C", "4f", "1/3", "2/3", 0.5709]], "relaxed_in": "r²SCAN", "starting_structure": "a calculated one from the Materials Cloud three-dimensional crystals database, as copied in the data set Massive Atomic Diversity"}, "values": {"binding_energy_from_the_fermi_level_eV": 1115.7, "binding_energy_shift_eV": -0.7, "initial_state_part_eV": -0.72, "screening_part_eV": 0.02, "counted_from": "the Fermi level", "reference_counted_from": "the Fermi level"}, "ground_state": {"method": "r²SCAN", "program": "our DFT code", "energy_above_hull_meV_per_atom": 0, "magnetic_order": "none"}, "run_times": {"this_property": ["VASP, r²SCAN ground state with its core levels, 2 runs: 2.0 min (4 atoms, 2,700 k-points) and 3.0 min (12 atoms, 768 k-points) on 16 vCPUs (AMD EPYC).", "VASP, r²SCAN ΔSCF core-level binding energy from a ground state and a core-hole run, 2 runs: 2.7 min (32 atoms, 36 k-points) and 21 min (108 atoms, 32 k-points) on 16 vCPUs (AMD EPYC).", "Together these used 7.8 vCPU-hours.", "Its runs, timed or not, include those on its reference."]}}